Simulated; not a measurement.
{"formula": "GdYO2Se", "space_group": "P3m1", "property": "refractive index and optical absorption", "method": {"name": "r²SCAN by independent particles, moved to HSE06's gap, without excitons, local fields, phonons or spin–orbit coupling", "program": "dft", "known_error": "We have no test on magnets, and in our tests on 54 other crystals with direct gaps over 1.2 eV, it missed the refractive index measured below the gap by 3% on average."}, "notes": ["In a magnet one shift for all transitions is crude, and those within an ion's own shell, which colour many such crystals, are missing. r²SCAN misplaces the f levels of Gd, so the transitions from or to them are unreliable.", "The onsets share the error of HSE06's gap. In our tests on 150 semiconductors to which it gave 1 to 4 eV, HSE06 missed the measured gap by 0.3 eV on average, and was up to about 1 eV too narrow in ionic ones.", "The remaining notes are on the crystal's structure and ground state.", "The gap in r²SCAN is typically 20 to 30% too narrow, by our tests.", "r²SCAN can choose the wrong magnetic order, or give one to a crystal that really has none."], "caution": "Some of these results are doubtful; see the notes after them.", "values": {"refractive_index_at_long_wavelengths": 2.24, "electronic_permittivity": 5.04, "refractive_index_at_589_nm": 2.32, "refractive_index_at_589_nm_by_polarisation": {"across c": 2.3, "along c": 2.34}, "birefringence_at_long_wavelengths": 0.039, "birefringence_at_589_nm": 0.041, "abbe_number": 24, "onset_of_direct_absorption_at_1_per_μm_eV": 3.98, "onset_above_band_gap_eV": 0.78, "onset_of_direct_absorption_at_10_per_μm_eV": 4.59, "direct_absorption_at_589_nm_per_μm": 0, "efficiency_of_an_ideal_solar_cell_0.5_μm_thick_by_direct_absorption_percent": 0.3}, "structure": {"cell": {"a": 3.862, "c": 6.839}, "sites": [["Gd", "1a", 0, 0, 0], ["Y", "1b", "1/3", "2/3", 0.4189], ["O", "1a", 0, 0, 0.3373], ["O", "1b", "1/3", "2/3", 0.087], ["Se", "1c", "2/3", "1/3", 0.707]], "relaxed_in": "r²SCAN", "starting_structure": "a calculated one from the Open Quantum Materials Database"}, "ground_state": {"method": "r²SCAN", "program": "dft", "energy_above_hull_meV_per_atom": 2, "magnetic_order": "antiferromagnetic"}, "notes_on_the_results": {"notes": ["Every transition is moved up by 0.71 eV, which makes the least direct gap 3.38 eV, as in HSE06. The band gap in HSE06 is 3.20 eV, and without phonons nothing is absorbed between the two.", "The transition across r²SCAN's least direct gap is forbidden or nearly so: its Kane energy 2|p|²/m is under 0.01 eV. The first transition at that point whose mean Kane energy is 1 eV or more lies 1.41 eV higher.", "Direct absorption that is under 1 per μm, but can still matter in a thick piece, begins at the least direct gap of 3.38 eV.", "The polarisations' onsets lie close together: their spread, from where one reaches 1 per μm to where all do, is 0.08 eV.", "Up to 10 eV, the mean ε₂, smoothed by 0.1 eV, has a peak of 11 at 7.8 eV.", "Sunlight (AM1.5G) offers 1.1 mA/cm² above the band gap of 3.20 eV, of which a film 500 nm thick on a mirror, with no reflection at its front, absorbs 0.1 by direct transitions. With only the radiative loss of a perfect absorber with that gap, a film's efficiency would be 0.3%.", "The order of its spins splits polarisations that the given structure makes alike, so the spread of the onsets is unsure, and the birefringence may owe something to that order."]}, "run_times": {"this_property": ["HSE06 single point with band energies (10 atoms, 48 k-points, bands at 3 k-points, spin-polarised): 41 s on 16 vCPUs (AMD EPYC).", "r²SCAN single point with independent-particle optics (10 atoms, 288 k-points, 127 bands, k·p interpolation between the k-points, spin-polarised): 52 s on 16 vCPUs (AMD EPYC).", "r²SCAN single point with independent-particle optics (10 atoms, 288 k-points, 1 k-point for the optics, 52 empty bands, spin-polarised): 32 s on 16 vCPUs (AMD EPYC).", "Together these used 33 vCPU-minutes."]}}